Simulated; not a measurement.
{"formula": "GdHIF", "space_group": "R-3m", "property": "Bader charges", "method": {"name": "r²SCAN+rVV10, with Bader's analysis of the density", "program": "our DFT code", "known_error": "In our tests on over 100 crystals, our DFT code's and VASP's mean charges of an element differed by 0.01 e in the median, and by about 0.3 e at most, in perchlorates, where our DFT code's match a calculation with all the electrons."}, "notes": ["A Bader charge is not an oxidation state: in a salt it's usually smaller, and in an alloy it also counts how the atoms share the space.", "Our own script averages the atoms' charges, and gives any maximum of the density on a bond between two like atoms of a non-metal or metalloid to those atoms.", "The values leave out spin–orbit coupling.", "The remaining notes are on the crystal's structure and ground state.", "The gap of a halide in r²SCAN+rVV10 is typically 25 to 35% too narrow, by our tests.", "With spin–orbit coupling a gap in r²SCAN+rVV10 is usually too narrow, so it needn't be nearer the real one than the gap without.", "r²SCAN+rVV10 can choose the wrong magnetic order, or give one to a crystal that really has none."], "caution": "The crystal's structure or ground state is in some doubt; see the notes after the results.", "structure": {"cell": {"a": 3.923, "c": 34.076}, "sites": [["Gd", "6c", 0, 0, 0.1165], ["H", "6c", 0, 0, 0.4509], ["I", "6c", 0, 0, 0.2815], ["F", "6c", 0, 0, 0.1854]], "relaxed_in": "r²SCAN+rVV10", "starting_structure": "a calculated one, made by putting other elements into a structure from the Materials Project or the Crystallography Open Database and relaxing it with the learned potential PET-OMat"}, "values": {"mean_charges_e": {"Gd": 2.04, "H": -0.63, "I": -0.59, "F": -0.82}, "mean_basin_volumes_Å3": {"Gd": 15.2, "H": 8.4, "I": 40.4, "F": 11.6}}, "ground_state": {"method": "r²SCAN+rVV10", "program": "our DFT code", "energy_above_hull_meV_per_atom": 41, "magnetic_order": "antiferromagnetic"}, "notes_on_the_results": {"notes": ["The remaining notes are on the crystal's structure and ground state.", "The ground state's band edges weren't searched for again with spin–orbit coupling, so its gap with that may be too wide."]}, "run_times": {"this_property": ["Our DFT code, r²SCAN+rVV10 single point with Bader charges (32 atoms, 128 k-points, spin-polarised): 79 s on 16 vCPUs (AMD EPYC)."]}}